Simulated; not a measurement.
{"formula": "FeCO3", "space_group": "C2/c", "property": "the elastic constants, and the bulk, shear and Young's moduli", "method": {"name": "small strains, starting from the crystal as relaxed in r²SCAN+U (U = 2.5 eV on Fe)", "program": "our DFT code", "run_in": "r²SCAN+U", "as_run": ["Our DFT code strained the relaxed crystal, in r²SCAN+U."], "by_quantity": ["bulk modulus: r²SCAN+U, Hill's mean", "elastic constant C₁₁, elastic constant C₁₂, elastic constant C₁₃, elastic constant C₃₃, elastic constant C₄₄, elastic constant C₆₆: r²SCAN+U; in the listed cell's axes, as a mean over any domains of the calculated C2/c structure"], "in_general": "The cell is strained slightly along each independent direction, its atoms are relaxed, and the elastic constants are read from the stresses, in the ground state's own method and magnetic order. The moduli are Hill's means for a dense polycrystal at 0 K. They say how a perfect crystal gives at first, and nothing of when it yields or breaks. Our DFT code, VASP or ABINIT gives the forces and stresses, and our own scripts fit the constants to them. Outside our DFT code they also relax the atoms, and they correct VASP's stress for its cutoff."}, "notes": ["Our DFT code strained the relaxed crystal, in r²SCAN+U."], "values": {"bulk_modulus_in_GPa": 124, "shear_modulus_in_GPa": 46, "Young's_modulus_in_GPa": 123}, "structure": {"cell": {"a": 8.231, "b": 4.65, "c": 5.779, "beta": 117.69}, "sites": [["Fe", "4c", 0.25, 0.25, 0], ["C", "4e", 0, 0.2483, 0.25], ["O", "4e", 0, 0.5238, 0.25], ["O", "8f", 0.1359, 0.1091, 0.252]], "relaxed_in": "r²SCAN+U (U = 2.5 eV on Fe)", "starting_structure": "a measured one from the Crystallography Open Database"}, "notes_on_the_results": {"notes": ["Elastic constants in GPa (atoms relaxed under strains of about 1%, x along a and y in the plane of a and b, averaged over magnetic domains): C₁₁ = 234, C₁₂ = 98.4, C₁₃ = 83.3, C₂₂ = 260, C₂₃ = 79.8, C₃₃ = 144, C₄₄ = 36.6, C₅₅ = 42.1, C₆₆ = 39.3, C₁₅ = −18.0, C₂₅ = 18.1, C₃₅ = 3.0, C₄₆ = 1.1.", "A polycrystal, by Hill's mean: bulk modulus 124 GPa, shear modulus 45.9 GPa, Young's modulus 123 GPa, Poisson's ratio 0.33."]}, "run_times": {"this_calculation": ["Our DFT code, r²SCAN+U relaxation in a fixed cell for the elastic constants, 13 runs (20 atoms, 100 k-points, spin-polarised): from 49 s (1 step) to 6.1 min (8 steps) on 16 vCPUs, summing to 40 min."]}}